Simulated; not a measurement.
{"formula": "LaSbS2Br2", "space_group": "P2_1/c", "property": "point defect", "of": {"defect": "Sn on Sb's site", "site": ["Sb", "4e", 0.2277, 0.6584, 0.9462]}, "method": {"name": "HSE06 supercell at one k-point, with the atoms held where r²SCAN+rVV10 left them after a search in PBEsol, and corrected for its size", "program": "VASP 6.6.1, with our DFT code for the band gap and the permittivities, and pydefect 0.10.1 for the correction"}, "notes": ["Charges from +1 to −1 were calculated, in a supercell of 96 atoms whose images lie 12.7 Å apart. There, at one mean-value k-point, away from Γ, VASP relaxed eleven defect structures with PBEsol, and then, with r²SCAN+rVV10, the best at each charge that the defect held. A relaxation stops, often at its first step in the second functional, once it is predicted to gain under 4 meV more in the first or 8 meV in the second, and that gain is counted. One that runs out of steps may have up to 50 meV left. The size correction (after Kumagai and Oba) uses a static permittivity of 9.7 to 13.4 by axis. Of two sites it is on the one that is lowest at a charge of −1, by 0.10 eV in PBEsol. Its other charges were started only there, and on another site its levels may differ.", "Only the nearest neighbours are listed, so longer bonds may be left out.", "The remaining notes are on the crystal's structure and ground state.", "The gap in r²SCAN+rVV10 is typically 20 to 30% too narrow, by our tests."], "caution": "Some of these results are doubtful; see the notes after them.", "structure": {"cell": {"a": 8.796, "b": 9.226, "c": 17.235, "beta": 104.43}, "sites": [["La", "4e", 0.1125, 0.1307, 0.2354], ["La", "4e", 0.3775, 0.6239, 0.256], ["Sb", "4e", 0.2277, 0.6584, 0.9462], ["Sb", "4e", 0.2328, 0.0464, 0.9569], ["S", "4e", 0.0287, 0.6498, 0.4492], ["S", "4e", 0.1613, 0.6699, 0.8017], ["S", "4e", 0.1644, 0.0703, 0.8121], ["S", "4e", 0.4262, 0.6481, 0.4483], ["Br", "4e", 0.0532, 0.617, 0.1261], ["Br", "4e", 0.3375, 0.5668, 0.6573], ["Br", "4e", 0.3419, 0.1801, 0.6647], ["Br", "4e", 0.4223, 0.1208, 0.3685]], "relaxed_in": "r²SCAN+rVV10", "starting_structure": "a measured one from the Crystallography Open Database"}, "values": {"host_band_gap_eV": 2.99, "stable_charges": [1, -1], "transition_levels": [{"charges": "+1/-1", "above_valence_band_eV": 1.05, "below_conduction_band_eV": 1.93}]}, "ground_state": {"method": "r²SCAN+rVV10", "program": "our DFT code", "energy_above_hull_meV_per_atom": 0, "magnetic_order": "none"}, "notes_on_the_results": {"notes": ["VASP then ran HSE06 on four of the defect's structures and on the perfect cell, with the atoms held. Those are the states that were stable in r²SCAN or might become so, and the hybrid hasn't tested any other charge. The valence-band top is the perfect cell's highest level, moved by r²SCAN's step from its k-point to the true top, and the gap of 3.0 eV is HSE06's by our DFT code. These values leave out spin–orbit coupling, which narrows the ground state's gap by 0.07 eV.", "As the Fermi level rises through the gap, the defect's charge goes from +1 to −1. (+1/−1) lies 1.05 eV above the valence-band top and 1.93 eV below the conduction-band bottom. It takes more than one electron at once (negative U), and there the charge 0 lies 0.34 eV higher.", "Counting from the valence-band top, the study from r²SCAN+rVV10's energies, in the same gap, has (+1/−1) at 0.96 eV.", "At a charge of −1, it has 3 S at 2.54 to 2.66 Å, where Sb had 3 S at 2.41 to 2.50 Å. At a charge of +1, it has 3 S at 2.62 to 2.90 Å and 2 Br at 2.93 to 3.00 Å, where Sb had 3 S at 2.41 to 2.50 Å, and lies 1.0 Å off the site, and one S atom has moved 0.9 Å towards the defect's site, and two S have formed a bond of 2.10 Å.", "HSE06 often makes so wide a gap too narrow, by a few tenths of an eV or, in the widest, by over 2 eV, so levels may lie further from one edge or both than is given, and one just inside the true gap may be missed."], "on_the_method": {"known_error": "Twenty donors' levels were 0.13 eV from measured ones on average, but the eight deeper than 0.1 eV were 0.3 off and the worst 1.2."}}, "run_times": {"this_property": ["Our DFT code, r²SCAN single point, 2 runs (48 atoms): 24 s (36 k-points) and 37 s (12 k-points) on 16 vCPUs.", "Our DFT code, r²SCAN single point with band energies, 2 runs (48 atoms, 12 k-points): 36 s (bands at 38 k-points) and 37 s (bands at 37 k-points) on 16 vCPUs (AMD EPYC).", "Our DFT code, HSE06 single point with band energies (48 atoms, 4 k-points, bands at 3 k-points): 15 min on 32 vCPUs (Intel Xeon).", "Our DFT code, r²SCAN single point with band energies (48 atoms, 16 k-points, bands at 4 k-points): 39 s on 16 vCPUs (Intel Xeon).", "Our DFT code, r²SCAN DFPT Γ-point phonons, permittivity and Born charges with their ground state (48 atoms, 12 k-points, further k-points of its own for the field's response): 15 min on 16 vCPUs (Intel Xeon).", "pydefect, finite-size charge corrections, 21 runs: 2 to 5 s each on 4 vCPUs (AMD EPYC), summing to 57 s.", "Its runs, timed or not, include those on the perfect crystal, and the semilocal search for the defect's structures."]}}